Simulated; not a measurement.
{"formula": "Sr2GaRuO6", "space_group": "C2/m", "property": "band gap and magnetic moments under pressure", "method": {"name": "r²SCAN, from cells of slightly less and more volume with the shape and atoms relaxed, at 0 K", "program": "dft", "known_error": "In our tests of r²SCAN on nine mostly stiff crystals without moments, the gap's dE/d ln V was on average 1.0 eV from the measured one and its dE/dP 7 meV per GPa, though a soft crystal's error per GPa can be many times that, and those tests say nothing of a magnet's slopes."}, "notes": ["The remaining notes are on the crystal's structure and ground state.", "r²SCAN can choose the wrong magnetic order, or give one to a crystal that really has none."], "caution": "Some of these results are doubtful; see the notes after them.", "structure": {"cell": {"a": 9.542, "b": 5.508, "c": 5.549, "beta": 125.51}, "sites": [["Sr", "4i", 0.2501, 0, 0.7487], ["Ga", "2a", 0, 0, 0], ["Ru", "2d", 0, 0.5, 0.5], ["O", "4i", 0.251, 0, 0.2065], ["O", "8j", 0.0231, 0.2513, 0.2749]], "relaxed_in": "r²SCAN", "starting_structure": "a calculated one, made by putting other elements into a structure from the Materials Project or the Crystallography Open Database and relaxing it with the learned potential PET-OMat"}, "values": {"gap_slope_with_pressure_meV_per_GPa": null, "gap_slope_with_log_volume_eV": null, "least_direct_gap_slope_with_log_volume_eV": null, "log_moment_slope_with_log_volume": null, "hydrostatic_bulk_modulus_GPa": null}, "ground_state": {"method": "r²SCAN", "program": "dft", "energy_above_hull_meV_per_atom": 0, "band_gap_eV": 0.97, "magnetic_order": "antiferromagnetic"}, "notes_on_the_results": {"notes": ["Under pressure the cell shears or folds, by up to 35.0%, so no slope is given.", "Its elastic constants didn't settle whether the structure is mechanically stable, and these results are for it with its symmetry kept.", "The remaining notes are on the crystal's structure and ground state.", "Without a U, the gap in r²SCAN of a compound with moments on an open d shell can be several times too narrow.", "The ground state leaves out spin–orbit coupling, which is strong on Ru, and can change or remove the moments, and with them the order and any gap."]}, "run_times": {"this_property": ["r²SCAN relaxation in a fixed cell, 9 runs (20 atoms, 150 k-points, spin-polarised): from 48 s (4 steps) to 2.9 min (10 steps) on 16 vCPUs (AMD EPYC), summing to 14 min."]}}